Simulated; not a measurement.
{"film": "amorphous In–Ga–Zn oxide (In:Ga:Zn = 3:1:1)", "defect": "one added H", "series": "Added H atoms in amorphous In–Ga–Zn oxide (In:Ga:Zn = 3:1:1), from site to site", "method": "Plane-wave PAW DFT in our DFT code, at the one k-point (¼, ¼, ¼) and at the film's own fixed lattice. r²SCAN found the structures, with the middle of a smooth cutoff at 330 eV in the searches and then at 540 eV. HSE06, DD-PBE0 and HISS are single points at those structures, at 510 eV. DD-PBE0 has 1/ε∞ = 0.26 of exact exchange, by the film's calculated ε∞, and HISS is a double range-separated hybrid. An even number of electrons was relaxed without spin, and then tested for a lower magnetic state in r²SCAN, but in the hybrids only at saddles with a narrow gap. \"HSE06, relaxed\" is no single point, but has each structure converged again in HSE06. At each charge DFT relaxed starting structures about the site, and for a full shell that stayed there a learned potential proposed more. The lowest form at the site was taken, which needn't be the lowest in the cell. Where hops were searched, it then settled, step by step, into any lower minimum that it reaches with its electrons kept, either over less than 0.2 eV or, if that minimum is no hop away, by a way no higher than its lowest hop. Values are for the settled form unless they say otherwise. H was searched throughout one sphere, of radius 3.5 Å about an O, so its forms lie at different places. At +1 it's a hydroxyl. At −1 it was searched as H⁻ on metal, and separately as a hydroxyl beside two electrons that metals trap within 4.2 Å of the H, and a level takes the lower of those in each method unless it says otherwise. That second search mostly began by drawing two metals together as the O between them made way. It had no learned potential, hops or settling, so how fast its form arises is unknown, and charge 0 wasn't started from it. A hop moves an O or H by over 1.5 Å to another site, or changes what an H is bonded to. It keeps any trapped electrons at every minimum and saddle on its way, and in r²SCAN has a barrier back of at least 0.15 eV. Its barrier is r²SCAN's highest saddle over the start, with no zero-point energy or correction for images. Where it has several, those within 0.1 eV of that one were tested too, and some lower ones, as where its prefactor is large. Its rate adds the waiting time over any of them that lengthens the wait by a quarter or more in some method. An untested one may still be the slowest. A rate is along that one way, and counts no time in any minimum but the start. A hop's end may fall further. A single hop may be undone, so these aren't the activation energies of diffusion. Climbing-image nudged elastic bands (NEBs) ran towards the likeliest neighbouring minima. A saddle was sought at each hump, and any that converged was relaxed down both sides, until saddles, or NEBs with no hump, joined the two ends, or a few rounds had run. The lowest hops found are given, with each sort of end in turn. Rates are from harmonic transition-state theory with quantum modes and no thermal expansion, times Skodje and Truhlar's tunnelling factor for a parabolic barrier. A prefactor is one saddle's rate divided by exp(−barrier/kT), so it includes the zero-point energy, which the barrier leaves out. Every method's rate has r²SCAN's prefactor, in which any other mode within 15 cm⁻¹ of zero counts as 15. The modes are the whole cell's, at the lower cutoff. Structures and charges are r²SCAN's. In, Ga and Zn count as bonded to O within 2.65, 2.35 and 2.5 Å, and to H within 2.45, 2.2 and 2.25. A bond to O is broken or made if it passes that by 0.15 Å on both sides. Coordinates are in Å from the O, the vacant site, the H or the middle of two H.", "film's_making": "The film is modelled by 8 cubic, periodic and stoichiometric cells of 168 atoms, with no surface and no hydrogen of their own. A learned potential cooled each from a melt, at 10 K/ps from 1,900 to 700 K, at no pressure. r²SCAN relaxed the cells to zero pressure, though a cube keeps a shear stress of about 1 GPa, and aged them: it put a vacancy (neutral, and +2) or a proton at each O, or a hydride beside each metal atom, relaxed, undid that and relaxed again, and kept any form that was over 0.04 eV lower with no O–O or metal–metal bond. A wider search can still find lower ones. A sputtered or ALD film isn't made so, and its structure may differ.", "known_errors": "At 34 sites r²SCAN's search was repeated with twice the effort and another seed. Of their 50 lowest barriers, 37 stayed within 0.05 eV. The rest moved by a median of 24%, and three several-fold, mostly as the defect began in another form. At the full cutoff and with opposite finite differences, 12 hops' r²SCAN prefactors moved by 0.08 of a decade (root mean square; 20%), but the harmonic approximation itself wasn't tested. Converged again in cells eight times as large, in r²SCAN at the lower cutoff, 61 barriers moved by 0.10 eV (root mean square; 12% of their mean), and most where the defect rearranges the film widely. Nine more had saddles whose filled level lay over r²SCAN's conduction edge or within 0.3 eV of it, and at least four of those ionised. Even with their electrons kept at the defect, the nine fell by 25% on average (17% in HSE06 at those structures), and two by over 75%. At the same structures, 31 r²SCAN barriers differed in VASP by 0.05 eV (root mean square; 6%). Against the RPA at the same structures, 36 barriers of defects with H were on average 12% lower in r²SCAN, and 7 to 8% in HSE06 and DD-PBE0, while HISS's scattered by 12%. For 24 of bare vacancies, the root mean square difference was 5% in HSE06 and DD-PBE0, 10% in r²SCAN and 14% in HISS. ", "lab_check": "We found no measurement of single hops in a film, or of H⁻'s, so only H⁺'s long-range diffusion was tested. For H⁺ in crystalline In₂O₃, HSE06's diffusivity at 450 °C was 6 times the measured one, within our bar of 30 times, but its activation energy was 44% (0.21 eV) too high, which misses our bar of 25%. In amorphous InGaZnO₄, HSE06's diffusivity (a geometric mean of eight cells) was off from four measured ones by a factor of 12 (from the logarithms' root mean square), within the bar of 30, being about 12 times too low at 100 °C and 19 times too high at 400. Its activation energy was 54% (0.44 eV) over the slope through those four, which misses the bar of 25%, and the other methods' were 46 to 68% over. The search was widened after the first comparison, in which HSE06 had a factor of 14 and 61%. The four are from one study, by way of a later paper's figure, of films rich in H whose ratio we took to be 1:1:1, and don't lie on one line: deuterium's slope up to 200 °C is 0.89 eV, and H's from 300 °C is 1.29. In crystalline ZnO, where we set no bar as measured slopes disagree, HSE06's diffusivity at 300 °C was about 85 times two measured ones, which traps may lower. Models of films' anneals and transistors' drift that were built on like calculations have missed their tests against measurements.", "cell": {"atoms": "In42 Ga14 Zn14 O98", "side_Å": 12.97, "film's_density_g/cm³": 6.27}, "site": "cell 8, site 123, an O that was chosen at random, apart from its cell's others", "charges": [{"charge": "+1", "start": {"hydrogen_is": "a hydroxyl", "hydrogen": [{"nearest_O_Å": 0.967, "next_O_Å": 2.41, "between_those_O_Å": 2.92, "nearest_O's_metals": "In at 2.27 Å (5 O), In at 2.28 Å (5 O), In at 2.29 Å (6 O)", "Bader_charge_e": 0.55}]}, "search": "15 relaxations at neighbouring places, 28 NEBs and 39 saddles", "hops": [{"hop": "the proton moves to another O", "saddles_on_the_way": 1, "H_moves_Å": [2.13], "film's_change": {"furthest_move": "In by 0.28 Å"}, "saddle": {"its_unstable_mode_moves_most": "H", "hydrogen": [{"nearest_O_Å": 1.217, "next_O_Å": 1.25, "between_those_O_Å": 2.38, "nearest_O's_metals": "Ga at 1.84 Å (4 O), In at 2.09 Å (5 O)", "Bader_charge_e": 0.58}], "atoms_within_3.5_Å_of_the_moving_H_xyz": "H 0.00 0.00 0.00; O -0.04 0.56 -1.08; O 0.59 -0.27 1.06; In 1.79 1.11 -0.25; Ga -0.03 -0.96 -2.11; O -2.09 0.81 1.24; In -0.28 1.32 2.22; O -1.58 -1.78 -1.62; O 1.62 -1.68 -1.70; In -2.61 -1.17 0.40; O 1.40 2.52 1.23; In 0.35 -1.89 2.57; O -1.73 -1.85 2.20", "imaginary_wavenumber_cm⁻¹": 1083}, "end": {"hydrogen_is": "a hydroxyl", "hydrogen": [{"nearest_O_Å": 0.977, "next_O_Å": 2.12, "between_those_O_Å": 3.06, "nearest_O's_metals": "Ga at 1.91 Å (4 O), In at 2.16 Å (5 O)", "Bader_charge_e": 0.6}]}, "end_over_the_start_eV": {"r²SCAN": -0.33, "HSE06": -0.32, "DD-PBE0": -0.32, "HISS": -0.31, "HSE06, relaxed": -0.31}, "barrier_eV": {"r²SCAN": 0.4, "HSE06": 0.38, "DD-PBE0": 0.38, "HISS": 0.39, "HSE06, relaxed": 0.38}, "barrier's_range_across_methods": {"eV": 0.02, "percent_of_their_mean": 5}, "zero-point_change_eV": -0.08, "rates": {"100 °C": {"prefactor_THz": 37.0, "log10_of_the_rate_per_second": {"r²SCAN": 8.2, "HSE06": 8.5, "DD-PBE0": 8.4, "HISS": 8.3, "HSE06, relaxed": 8.4}, "range_in_decades": 0.3, "H's_rate_over_D's": 5.2}, "250 °C": {"prefactor_THz": 11.0, "log10_of_the_rate_per_second": {"r²SCAN": 9.2, "HSE06": 9.4, "DD-PBE0": 9.3, "HISS": 9.3, "HSE06, relaxed": 9.3}, "range_in_decades": 0.2, "H's_rate_over_D's": 3.1}, "400 °C": {"prefactor_THz": 5.8, "log10_of_the_rate_per_second": {"r²SCAN": 9.8, "HSE06": 9.9, "DD-PBE0": 9.9, "HISS": 9.8, "HSE06, relaxed": 9.9}, "range_in_decades": 0.2, "H's_rate_over_D's": 2.5}}}, {"hop": "the proton moves to another O", "saddles_on_the_way": 2, "H_moves_Å": [2.78], "film's_change": {"furthest_move": "O by 0.26 Å"}, "saddle": {"its_unstable_mode_moves_most": "H", "hydrogen": [{"nearest_O_Å": 1.208, "next_O_Å": 1.24, "between_those_O_Å": 2.38, "nearest_O's_metals": "In at 2.08 Å (6 O), In at 2.09 Å (6 O), Zn at 2.25 Å (5 O)", "Bader_charge_e": 0.6}], "atoms_within_3.5_Å_of_the_moving_H_xyz": "H 0.00 0.00 0.00; O -0.81 -0.79 0.42; O 1.00 0.72 0.10; In 0.84 -1.01 1.70; In -2.41 -0.13 -0.73; O -1.82 1.78 0.27; In 0.03 2.27 1.21; O 0.37 0.82 2.79; O -1.33 -0.70 -2.66; In 1.88 2.04 -1.32; Ga 0.21 0.18 -3.14; O 0.35 1.92 -2.65; O 1.83 -0.64 -2.68; O 0.41 -3.14 1.11; Zn -1.57 -2.88 0.76", "imaginary_wavenumber_cm⁻¹": 955}, "end": {"hydrogen_is": "a hydroxyl", "hydrogen": [{"nearest_O_Å": 0.974, "next_O_Å": 1.88, "between_those_O_Å": 2.62, "nearest_O's_metals": "In at 2.23 Å (6 O), In at 2.24 Å (6 O), Zn at 2.34 Å (6 O)", "Bader_charge_e": 0.57}]}, "end_over_the_start_eV": {"r²SCAN": -0.06, "HSE06": -0.03, "DD-PBE0": -0.04, "HISS": -0.03, "HSE06, relaxed": -0.03}, "barrier_eV": {"r²SCAN": 0.52, "HSE06": 0.48, "DD-PBE0": 0.48, "HISS": 0.45, "HSE06, relaxed": 0.48}, "barrier's_range_across_methods": {"eV": 0.08, "percent_of_their_mean": 16}, "zero-point_change_eV": -0.09, "other_saddles_that_slow_it": [{"over_r²SCAN's_highest_eV": {"r²SCAN": -0.05, "HSE06": -0.03, "DD-PBE0": -0.04, "HISS": -0.03}, "imaginary_wavenumber_cm⁻¹": 205, "zero-point_change_eV": 0.0, "prefactor_THz": {"100 °C": 4.6, "250 °C": 4.6, "400 °C": 4.5}}], "rates": {"100 °C": {"prefactor_THz": 100.0, "log10_of_the_rate_per_second": {"r²SCAN": 6.2, "HSE06": 6.6, "DD-PBE0": 6.6, "HISS": 7.0, "HSE06, relaxed": 6.5}, "range_in_decades": 0.7, "H's_rate_over_D's": 1.5}, "250 °C": {"prefactor_THz": 43.0, "log10_of_the_rate_per_second": {"r²SCAN": 8.0, "HSE06": 8.3, "DD-PBE0": 8.3, "HISS": 8.5, "HSE06, relaxed": 8.2}, "range_in_decades": 0.5, "H's_rate_over_D's": 1.5}, "400 °C": {"prefactor_THz": 26.0, "log10_of_the_rate_per_second": {"r²SCAN": 9.0, "HSE06": 9.2, "DD-PBE0": 9.2, "HISS": 9.4, "HSE06, relaxed": 9.2}, "range_in_decades": 0.4, "H's_rate_over_D's": 1.5}}, "notes": ["Its rates, and H's over D's (in r²SCAN), count the other saddle given too, while the barrier and the prefactor beside them are those of r²SCAN's highest alone. A height over it is from single points at both saddles, as the search left them, with spin tested only at a narrow gap. Relaxed HSE06 takes HSE06's."]}, {"hop": "the proton moves to another O", "saddles_on_the_way": 2, "H_moves_Å": [3.74], "film's_change": {"furthest_move": "O by 0.63 Å", "move_over_0.5_Å": "1 O", "bonds_broken": "1 In–O"}, "saddle": {"its_unstable_mode_moves_most": "H", "hydrogen": [{"nearest_O_Å": 1.171, "next_O_Å": 1.35, "between_those_O_Å": 2.52, "nearest_O's_metals": "Ga at 1.90 Å (5 O), Zn at 2.10 Å (4 O), In at 2.27 Å (5 O)", "Bader_charge_e": 0.61}], "atoms_within_3.5_Å_of_the_moving_H_xyz": "H 0.00 0.00 0.00; O 0.56 0.52 0.88; O -0.80 -0.43 -1.01; O -2.04 -0.46 1.25; Zn 0.75 2.39 -0.04; In -2.31 1.01 -0.34; O 0.48 -2.49 0.43; Ga 2.43 0.26 1.11; O -0.61 2.24 -1.43; In -1.64 -2.24 0.03; In -0.74 0.25 2.72; In -0.35 0.67 -2.82; In 1.70 -2.11 -1.20; O 1.52 -0.46 -2.59; O 2.55 1.69 -0.54; O -2.10 2.41 1.17", "imaginary_wavenumber_cm⁻¹": 869}, "end": {"hydrogen_is": "a hydroxyl", "hydrogen": [{"nearest_O_Å": 0.995, "next_O_Å": 1.81, "between_those_O_Å": 2.71, "nearest_O's_metals": "Ga at 1.92 Å (5 O), Zn at 2.12 Å (4 O), In at 2.29 Å (5 O)", "Bader_charge_e": 0.62}]}, "end_over_the_start_eV": {"r²SCAN": 0.41, "HSE06": 0.46, "DD-PBE0": 0.46, "HISS": 0.56, "HSE06, relaxed": 0.45}, "barrier_eV": {"r²SCAN": 0.65, "HSE06": 0.7, "DD-PBE0": 0.71, "HISS": 0.82, "HSE06, relaxed": 0.68}, "barrier's_range_across_methods": {"eV": 0.17, "percent_of_their_mean": 24}, "zero-point_change_eV": -0.12, "rates": {"100 °C": {"prefactor_THz": 870.0, "log10_of_the_rate_per_second": {"r²SCAN": 6.2, "HSE06": 5.5, "DD-PBE0": 5.4, "HISS": 3.8, "HSE06, relaxed": 5.7}, "range_in_decades": 2.3, "H's_rate_over_D's": 4.3}, "250 °C": {"prefactor_THz": 250.0, "log10_of_the_rate_per_second": {"r²SCAN": 8.2, "HSE06": 7.7, "DD-PBE0": 7.6, "HISS": 6.5, "HSE06, relaxed": 7.8}, "range_in_decades": 1.7, "H's_rate_over_D's": 2.9}, "400 °C": {"prefactor_THz": 130.0, "log10_of_the_rate_per_second": {"r²SCAN": 9.3, "HSE06": 8.9, "DD-PBE0": 8.8, "HISS": 8.0, "HSE06, relaxed": 9.0}, "range_in_decades": 1.3, "H's_rate_over_D's": 2.4}}}]}, {"charge": "−1", "start": {"hydrogen_is": "H on metal", "hydrogen": [{"nearest_O_Å": 2.469, "its_metals": "Ga at 1.76 Å (5 O), In at 1.88 Å (4 O)", "Bader_charge_e": -0.45}]}, "search": "22 relaxations at neighbouring places, 12 NEBs and 17 saddles", "ionising": "It can give electrons to the conduction band, as it becomes a hydroxyl. In r²SCAN the lowest such way found has its top 0.81 eV over the start. That is only an upper bound, and has no rate, since the band lies well over its true edge at this k-point. That way is lower than any hop that was found at this charge, so in r²SCAN it would probably ionise first.", "hops": [{"hop": "H moves among the metals", "saddles_on_the_way": 1, "H_moves_Å": [3.66], "film's_change": {"furthest_move": "O by 0.77 Å", "move_over_0.5_Å": "3 O", "bonds_broken": "2 In–O", "bonds_made": "2 In–O and 1 Ga–O"}, "saddle": {"its_unstable_mode_moves_most": "H", "hydrogen": [{"nearest_O_Å": 2.209, "its_metals": "In at 1.71 Å (4 O), In at 2.13 Å (5 O)", "Bader_charge_e": -0.32}], "atoms_within_3.5_Å_of_the_moving_H_xyz": "H 0.00 0.00 0.00; In -1.36 -0.99 0.27; In 0.23 1.94 -0.85; O 0.92 0.11 2.00; O -1.57 0.97 -1.32; O 2.00 0.92 -0.70; O 0.14 -2.56 0.46; Ga 2.48 0.53 1.08; O -0.15 2.74 1.11; Ga -0.23 1.37 2.82; O 0.52 0.94 -3.16; O -2.35 -1.30 2.06; O -0.73 -1.90 -2.76; In 2.31 -0.08 -2.53; In -1.38 0.04 -3.19", "imaginary_wavenumber_cm⁻¹": 200}, "end": {"hydrogen_is": "H on metal", "hydrogen": [{"nearest_O_Å": 2.441, "its_metals": "In at 1.98 Å (5 O), In at 2.18 Å (6 O), In at 2.28 Å (5 O)", "Bader_charge_e": -0.48}]}, "end_over_the_start_eV": {"r²SCAN": 0.51, "HSE06": 0.45, "DD-PBE0": 0.45, "HISS": 0.47, "HSE06, relaxed": 0.48}, "barrier_eV": {"r²SCAN": 0.86, "HSE06": 0.69, "DD-PBE0": 0.69, "HISS": 0.56}, "barrier's_range_across_methods": {"eV": 0.3, "percent_of_their_mean": 43}, "zero-point_change_eV": 0.04, "rates": {"100 °C": {"prefactor_THz": 0.18, "log10_of_the_rate_per_second": {"r²SCAN": -0.4, "HSE06": 1.9, "DD-PBE0": 2.0, "HISS": 3.6}, "range_in_decades": 4.0, "H's_rate_over_D's": 1.2}, "250 °C": {"prefactor_THz": 0.24, "log10_of_the_rate_per_second": {"r²SCAN": 3.1, "HSE06": 4.7, "DD-PBE0": 4.7, "HISS": 5.9}, "range_in_decades": 2.9, "H's_rate_over_D's": 1.2}, "400 °C": {"prefactor_THz": 0.27, "log10_of_the_rate_per_second": {"r²SCAN": 5.0, "HSE06": 6.3, "DD-PBE0": 6.3, "HISS": 7.2}, "range_in_decades": 2.2, "H's_rate_over_D's": 1.2}}, "notes": ["At the saddle, relaxing in HSE06 led to another structure, with a move of 0.8 Å, so that has no value."]}, {"hop": "H moves among the metals", "saddles_on_the_way": 1, "H_moves_Å": [3.48], "film's_change": {"furthest_move": "O by 0.75 Å", "move_over_0.5_Å": "2 O", "bonds_broken": "2 In–O", "bonds_made": "3 In–O"}, "saddle": {"its_unstable_mode_moves_most": "H", "hydrogen": [{"nearest_O_Å": 2.269, "its_metals": "Zn at 1.90 Å (4 O), In at 1.97 Å (5 O)", "Bader_charge_e": -0.41}], "atoms_within_3.5_Å_of_the_moving_H_xyz": "H 0.00 0.00 0.00; Zn -0.05 1.65 0.94; In -1.00 0.01 -1.69; O 0.93 -1.18 -1.70; O -1.53 1.69 -0.40; O 1.93 1.19 0.55; O 0.12 0.52 2.54; O -2.28 -1.28 -0.57; In 2.36 0.37 -1.37; In 1.10 -2.63 -0.16; Ga 1.80 -0.21 2.23; In -3.04 0.38 0.56; O -0.22 -2.88 1.40; O 2.69 -1.53 1.17; O -2.54 -0.97 2.19", "imaginary_wavenumber_cm⁻¹": 105}, "end": {"hydrogen_is": "H on metal", "hydrogen": [{"nearest_O_Å": 2.354, "its_metals": "In at 1.87 Å (4 O), In at 2.00 Å (5 O)", "Bader_charge_e": -0.44}]}, "end_over_the_start_eV": {"r²SCAN": 0.12, "HSE06": 0.05, "DD-PBE0": 0.05, "HISS": 0.06, "HSE06, relaxed": 0.07}, "barrier_eV": {"r²SCAN": 1.15, "HSE06": 1.16, "DD-PBE0": 1.17, "HISS": 1.28, "HSE06, relaxed": 1.17}, "barrier's_range_across_methods": {"eV": 0.14, "percent_of_their_mean": 12}, "zero-point_change_eV": -0.05, "rates": {"100 °C": {"prefactor_THz": 23.0, "log10_of_the_rate_per_second": {"HSE06": -2.3, "DD-PBE0": -2.4, "HISS": -4.0, "HSE06, relaxed": -2.4}, "range_in_decades": 1.7, "H's_rate_over_D's": 1.3}, "250 °C": {"prefactor_THz": 18.0, "log10_of_the_rate_per_second": {"HSE06": 2.1, "DD-PBE0": 2.0, "HISS": 0.9, "HSE06, relaxed": 2.0}, "range_in_decades": 1.2, "H's_rate_over_D's": 1.2}, "400 °C": {"prefactor_THz": 17.0, "log10_of_the_rate_per_second": {"HSE06": 4.5, "DD-PBE0": 4.5, "HISS": 3.6, "HSE06, relaxed": 4.5}, "range_in_decades": 0.9, "H's_rate_over_D's": 1.2}}, "notes": ["At the saddle, in r²SCAN, the highest filled level lies over the conduction edge or within 0.3 eV of it, so in a larger cell the band may take its electrons."]}]}], "note_on_the_runs": "A run of rough relaxations has up to four, with the time of all and the steps of the longest.", "run_times": ["rough r²SCAN relaxations of a search, in our DFT code, 11 runs (169 atoms): 154 to 562 s each on 8 vCPUs (AMD EPYC).", "rough r²SCAN bands, with their saddles and descents, in our DFT code, 40 runs (169 atoms): 152 to 2,398 s each on 8 vCPUs (AMD EPYC, Intel Xeon).", "r²SCAN saddle search and single point, in our DFT code, 6 runs (169 atoms): 288 to 369 s each on 8 vCPUs (AMD EPYC).", "single points in HSE06, DD-PBE0, HISS, with the search for lower states, in our DFT code, 10 runs (169 atoms): 37 to 62 s each on one H200.", "HSE06 saddle search and single point, in our DFT code, 5 runs (169 atoms): 27 to 58 s each on one H200.", "r²SCAN relaxation and single point, in our DFT code, 5 runs (169 atoms): 214 to 396 s each on 8 vCPUs (AMD EPYC).", "HSE06 relaxation and single point, in our DFT code, 5 runs (169 atoms): 21 to 31 s each on one H200.", "the whole cell's rough r²SCAN force constants, by finite differences, in our DFT code, 7 runs (169 atoms): 158 to 200 s each on one H200.", "the whole cell's rough r²SCAN force constants, by finite differences, in our DFT code (169 atoms): 201 s on one H100.", "single points in r²SCAN, HSE06, DD-PBE0, HISS, with the search for lower states, in our DFT code, 2 runs (169 atoms): 42 to 57 s each on one H100."]}